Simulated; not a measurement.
{"formula": "La2Si2O7", "space_group": "C2/m", "property": "Bader charges", "method": {"name": "r²SCAN, with Bader's analysis of the density", "program": "our DFT code", "known_error": "In our tests on over 100 crystals, our DFT code's and VASP's mean charges of an element differed by 0.01 e in the median, and by about 0.3 e at most, in perchlorates, where our DFT code's match a calculation with all the electrons."}, "notes": ["Sites are numbered by element in the order of the structure's list, and are given only where an element's atoms differ by 0.05 e or more.", "A Bader charge is not an oxidation state: in a salt it's usually smaller, and in an alloy it also counts how the atoms share the space.", "Our own script averages the atoms' charges, and gives any maximum of the density on a bond between two like atoms of a non-metal or metalloid to those atoms.", "The remaining notes are on the crystal's structure and ground state.", "The gap in r²SCAN is typically 20 to 30% too narrow, by our tests."], "caution": "The crystal's structure or ground state is in some doubt; see the notes after the results.", "values": {"mean_charges_e": {"La": 2.25, "Si": 3.32, "O": -1.59}, "charges_of_unlike_sites_e": {"O1": -1.72, "O2": -1.56, "O3": -1.57}, "mean_basin_volumes_Å3": {"La": 19.7, "Si": 2.8, "O": 16.7}}, "structure": {"cell": {"a": 7.269, "b": 9.497, "c": 4.771, "beta": 100.81}, "sites": [["La", "4g", 0, 0.3029, 0], ["Si", "4i", 0.2116, 0, 0.4194], ["O", "2c", 0, 0, 0.5], ["O", "4i", 0.3647, 0, 0.7146], ["O", "8j", 0.2344, 0.1415, 0.2347]], "relaxed_in": "r²SCAN", "starting_structure": "a calculated one from the Alexandria database"}, "ground_state": {"method": "r²SCAN", "program": "our DFT code", "energy_above_hull_meV_per_atom": 62, "magnetic_order": "none"}, "notes_on_the_results": {"notes": ["The remaining notes are on the crystal's structure and ground state.", "The crystal lies 62 meV per atom above another structure of this formula, in space group P4_1."]}, "run_times": {"this_property": ["Our DFT code, r²SCAN single point with Bader charges (11 atoms, 250 k-points): 17 s on 4 vCPUs (AMD EPYC)."]}}